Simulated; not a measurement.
{"formula": "MnPd6Au", "space_group": "P4/mmm", "property": "magnetocrystalline anisotropy and orbital moments", "method": {"name": "r²SCAN with spin–orbit coupling, in the projected form, by second variation, summed by tetrahedra", "program": "dft", "known_error": "On 20 ferromagnetic metals in our tests, given their measured structures and orders, it had the measured easy direction for 16 and the anisotropy constant within a factor of two for 10, but another order can reverse its sign. r²SCAN has no unique form for spins that can tilt. On 60 random magnets with small cells, in the DFT code but with smearing, older PAW data and coarser k-meshes, the spin–orbit part in its multicollinear form, which we trust less, differed from the projected form's by a median of 21%, and had the other sign for 6. In the projected form, second variation came within 10% of self-consistent runs for 56 of the 58 of those that had both."}, "notes": ["With so heavy an element, second variation can be a third off a self-consistent result.", "The anisotropy is for 0 K, and includes the dipolar energy. We haven't tested the orbital moments against measurements.", "An element's sites are numbered as they come in the structure.", "The remaining notes are on the crystal's structure and ground state.", "r²SCAN can give a metal moments that are too large, or that the real one lacks, and can choose the wrong order."], "structure": {"cell": {"a": 3.922, "c": 7.91}, "sites": [["Mn", "1a", 0, 0, 0], ["Pd", "1c", 0.5, 0.5, 0], ["Pd", "1d", 0.5, 0.5, 0.5], ["Pd", "4i", 0, 0.5, 0.2429], ["Au", "1b", 0, 0, 0.5]], "relaxed_in": "r²SCAN", "starting_structure": "a calculated one from the Alexandria database"}, "values": {"anisotropy_constant_MJ_per_m3": -0.18, "anisotropy_energy_meV_per_magnetic_atom": -0.14, "easy_plane_at_right_angles_to": "c", "direction_is_clear_of_the_k_point_error": true, "orbital_moments_μB": {"spins along c": {"Mn": 0.015, "Pd1": 0.019, "Pd3": 0.017}, "spins along a": {"Mn": 0.015, "Pd1": 0.025, "Pd3": 0.017}}}, "ground_state": {"method": "r²SCAN", "program": "dft", "energy_above_hull_meV_per_atom": 4, "magnetic_order": "antiferromagnetic"}, "notes_on_the_results": {"notes": ["In the calculated order, spins are parallel out to 7.84 Å, and opposed in all of the Mn–Mn pairs at 7.91 Å and in none at 8.77 Å. The real crystal's pattern can be another.", "Spin–orbit coupling is added to the collinear state by second variation. In r²SCAN the spin moments within atomic spheres are Mn ±4.18, Pd1 ±0.31, Pd3 ±0.20 μB. The magnetic atoms are taken to be those of Mn.", "The spins lie in the plane at right angles to c. Along c they cost 0.136 meV per magnetic atom more, so K = −0.179 MJ/m³, to within about 0.035 from the k-points and how they are summed.", "In meV per magnetic atom, the energy along a less that along c is made of +0.065 from spin–orbit coupling in second variation with smearing, −0.054 from removing the smearing and −0.148 from the dipolar fields between the atoms (without a sample's shape). Half the change in each element's spin–orbit energy is Mn −0.037, Pd +0.197, Au −0.046. That splits what two elements cause together equally between them, and would add up to the first part if second order were exact. Here the shares add up to +0.114, which is far from it, so they are at best a rough guide to which element causes the anisotropy.", "Orbital moments are means over a site's atoms, projected on orthogonalised (Löwdin) atomic orbitals, in second variation, and positive where parallel to the atom's spin.", "The dipolar part is summed over the spin density of the run without spin–orbit coupling. It leaves out each atom's field on itself, taking an atom to be all the points that lie nearest to it.", "In its projected form, r²SCAN sees the spin density only along the direction that is being tested, so a tilt of the spins away from that direction has no exchange field.", "By the DFT code's own check, second variation's spin–orbit part may be off even in sign, through terms of higher order in the coupling or too coarse a k-mesh.", "The finest k-mesh has 1,600 points. The directions' energies are summed on it by tetrahedra, which have no smearing but converge more slowly with the k-mesh. The density, the spin and orbital moments and the elements' shares have a Gaussian smearing of 0.1 eV. The PAW data and the cutoff, of 528 eV, are the defaults of the DFT code."]}, "run_times": {"this_property": ["r²SCAN single point (16 atoms, 200 k-points, spin-polarised): 30 s on 8 vCPUs (Intel Xeon).", "NumPy and SciPy, dipolar sum over the spin density: 8 s on 8 vCPUs (Intel Xeon).", "r²SCAN single point with force-theorem magnetic anisotropy, continued from the converged state (16 atoms, 200 k-points, 1,600-point k-mesh for the non-self-consistent bands, spin-polarised): 6.1 min on 8 vCPUs (Intel Xeon).", "Together these used 54 vCPU-minutes."]}}